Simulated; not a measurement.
{"material": "PdCu on 6H-SiC(0001)", "family": "contacts to silicon carbide", "design": {"semiconductor": "6H-SiC", "face": "(0001)", "contact": "PdCu"}, "name": "PdCu on 6H-SiC(0001)", "semiconductor": "6H-SiC", "semiconductor_face": "(0001)", "contact": "PdCu", "contact_structure": "relaxed from COD 9008813", "contact_space_group": "Pm-3m", "spin": "none, so any magnetic order is left out", "terminating_element": null, "segregated_element": null, "method": "Periodic cells of alternating semiconductor and contact, each with two interfaces and its own orientation of the contact, which takes the strain. The learned potential PET-MAD chose each cell's endings and arrangement. Our DFT code then relaxed all but the semiconductor's middle in r²SCAN (PAW, 480 eV). A barrier joins r²SCAN's Fermi level to the bulk's HSE06 band edges through the electrostatic potential in that middle, with spin–orbit coupling in the valence edge. It is the named face's, and the interface energy is the mean of that face's and the opposite one's. The interface energy is against the bulk semiconductor and the strained contact, whose strain energy is the learned potential's, at the chemical potentials given, which are in the middle of any range that is left free, and against the pure element for any added atoms. That with no reservoir has each cell at the potentials that favour it least, of those that the two crystals allow. A relaxation has settled once its forces are under 0.12 eV/Å and the next step promises under 0.03 eV, or once they are under 0.35 eV/Å and two steps have gained under 0.03 eV.", "check_against_measurements": {"summary": "This method failed its comparison with measurements on such contacts. Against 8 published barriers of cleanly laid or reacted contacts on bare 6H-SiC, it was 0.39 eV off (root mean square), and 0.18 eV too high on average. Seven more, on oxygen-covered 3C-SiC, were 0.71 eV too low. Over all 15, the difference between two contacts was 0.51 eV off, which is worse than the 0.41 eV of predicting none, and had the right sign in only 12 of 23 pairs that differ by 0.2 eV or more. Most compounds, and interface energies, are unchecked. The calculated gaps are 0.11 to 0.14 eV under the measured ones in Hara's thesis (Kyoto University). So these values are this method's, and aren't known to be a real contact's.", "properties": {}}, "notes": ["with one cell, the barrier is that of the arrangement found, and another search could give a different one", "on this polar face the barrier is rough, as the potential's slope in the semiconductor's middle is followed in a straight line to the face", "every interface is clean and at 0 K; the search lets the outer 3 to 4 Å of each crystal mix, which for a reactive metal can take up most or all of the contact, as that may be only 11 Å thick", "the search is short and can miss the lowest arrangement, and the barriers have no image lowering or band bending", "the k-mesh is shifted to leave out the zone's centre, so states at a band's very edge aren't sampled; a negative barrier means that the Fermi level lies in the band, and its size is rough", "VASP supplied the band edges' small steps from the k-mesh to the true extrema, and the spin–orbit shift", "the search could add or remove outer atoms, so the element that meets the contact needn't be the one that usually ends this face"], "electron_barrier_eV": 1.35, "hole_barrier_eV": 1.56, "hse06_band_gap_eV": 2.91, "interface_energy_J_per_m2": 1.07, "interface_energy_with_no_reservoir_J_per_m2": 1.59, "values_are": "means over the cells", "cells_without_a_result": 0, "barrier_standard_error_eV": 0.27, "barrier_standard_error_is": "from the 0.27 eV by which such a contact's cells usually scatter", "chemical_potentials_against_the_elements_eV": {"Si": -0.36, "C": -0.36, "Pd": -0.13, "Cu": -0.13}, "cells": [{"contact_face": "(111)", "contact_strains_percent": [-3.4, -3.4], "area_angstrom2": 57.4, "formula": "C63Cu28Pd32Si72", "electron_barrier_eV": 1.35, "hole_barrier_eV": 1.56, "interface_energy_J_per_m2": 1.07, "rough_electron_barrier_at_the_opposite_face_eV": 1.05, "k_mesh": [4, 4, 1], "largest_force_eV_per_angstrom": 0.065, "relaxation_settled": true, "thickest_mixed_layer_angstrom": 0.1, "contact_atoms": 60, "contact_atoms_over_3.6_angstrom_from_the_semiconductors": 39, "structure_from_the_learned_potential": {"lattice_angstrom": [[-1.538, 7.993, 0.0], [-6.153, -5.329, 0.0], [-1.728, 2.774, 39.249]], "species": ["Cu", "Cu", "Cu", "Cu", "Cu", "Cu", "Pd", "Pd", "Cu", "Cu", "Pd", "Pd", "Pd", "Pd", "Pd", "Pd", "Si", "Si", "Si", "Si", "Si", "Si", "Si", "C", "C", "C", "C", "C", "C", "C", "Si", "Si", "Si", "Si", "Si", "Si", "Si", "C", "C", "C", "C", "C", "C", "C", "Si", "Si", "Si", "Si", "Si", "Si", "Si", "C", "C", "C", "C", "C", "C", "C", "Si", "Si", "Si", "Si", "Si", "Si", "Si", "C", "C", "C", "C", "C", "C", "C", "Si", "Si", "Si", "Si", "Si", "Si", "Si", "C", "C", "C", "C", "C", "C", "C", "Si", "Si", "Si", "Si", "Si", "Si", "Si", "C", "C", "C", "C", "C", "C", "C", "Si", "Si", "Si", "Si", "Si", "Si", "Si", "C", "C", "C", "C", "C", "C", "C", "Si", "Si", "Si", "Si", "Si", "Si", "Si", "C", "C", "C", "C", "C", "C", "C", "Si", "Si", "Si", "Si", "Si", "Si", "Si", "C", "C", "C", "C", "C", "C", "C", "Si", "Si", "Si", "Si", "Si", "Si", "Si", "Pd", "Pd", "Si", "Si", "Pd", "Pd", "Cu", "Cu", "Cu", "Cu", "Pd", "Pd", "Pd", "Pd", "Cu", "Cu", "Cu", "Cu", "Pd", "Pd", "Pd", "Pd", "Cu", "Cu", "Cu", "Cu", "Pd", "Pd", "Pd", "Pd", "Cu", "Cu", "Cu", "Cu", "Pd", "Pd", "Pd", "Pd", "Cu", "Cu", "Cu", "Cu", "Pd", "Pd", "Pd", "Pd"], "cartesian_positions_angstrom": [[-4.562, -2.481, -16.716], [-5.22, 1.666, -16.364], [-1.532, 0.285, -16.154], [-2.23, 4.078, -16.37], [-3.873, -0.319, -15.992], [-0.522, 2.399, -15.754], [-1.426, 6.466, -15.8], [-4.594, 4.003, -15.454], [-3.051, 1.935, -15.127], [-6.048, -0.479, -14.738], [-4.806, -2.541, -13.883], [-2.862, 5.476, -13.765], [-0.06, 0.258, -13.728], [-5.148, 2.028, -13.667], [-2.999, -0.182, -13.613], [-1.555, 3.052, -13.512], [-7.307, 0.915, -12.403], [-3.485, 3.595, -12.314], [-1.606, 1.07, -12.271], [-5.992, 3.713, -12.26], [-3.089, -2.087, -12.257], [-6.035, -1.448, -12.174], [-4.697, 0.456, -12.124], [-1.502, 6.236, -10.486], [-3.123, 3.551, -10.409], [-1.546, 0.912, -10.411], [-6.165, 3.56, -10.378], [-3.081, -1.8, -10.381], [-6.15, -1.78, -10.335], [-4.595, 0.861, -10.314], [-1.525, -0.891, -9.83], [-1.561, 4.451, -9.809], [-6.146, 1.776, -9.764], [-6.158, -3.55, -9.752], [-3.083, 1.79, -9.751], [-4.627, 4.432, -9.718], [-4.606, -0.912, -9.696], [-1.532, -0.889, -7.918], [-1.548, 4.45, -7.905], [-6.156, 1.776, -7.878], [-6.158, -3.554, -7.871], [-3.073, 1.781, -7.871], [-4.621, 4.436, -7.848], [-4.608, -0.9, -7.834], [-3.078, 5.333, -7.244], [-1.54, 2.674, -7.24], [-0.004, -0.003, -7.243], [-6.16, -0.001, -7.239], [-3.065, -0.0, -7.238], [-4.616, 2.659, -7.226], [-4.619, -2.673, -7.212], [-4.618, -2.668, -5.332], [-6.157, 0.0, -5.349], [-3.072, -0.0, -5.348], [-4.616, 2.661, -5.341], [-0.004, -0.002, -5.351], [-1.539, 2.669, -5.349], [-3.077, 5.332, -5.351], [-6.157, -3.554, -4.716], [-1.54, 4.443, -4.717], [-4.615, -0.887, -4.719], [-6.156, 1.776, -4.717], [-1.538, -0.889, -4.716], [-3.075, 1.776, -4.718], [-4.614, 4.439, -4.716], [-6.153, -3.553, -2.831], [-1.538, 4.441, -2.831], [-4.615, -0.888, -2.831], [-6.153, 1.776, -2.831], [-1.538, -0.888, -2.831], [-3.077, 1.776, -2.831], [-4.615, 4.441, -2.831], [-1.538, 0.888, -2.204], [-3.077, 3.553, -2.204], [-6.153, -1.776, -2.204], [-1.538, 6.217, -2.204], [-3.077, -1.776, -2.204], [-4.615, 0.888, -2.204], [-6.153, 3.553, -2.204], [-1.538, 0.888, -0.317], [-3.077, 3.553, -0.317], [-6.153, -1.776, -0.317], [-1.538, 6.217, -0.317], [-3.077, -1.776, -0.317], [-4.615, 0.888, -0.317], [-6.153, 3.553, -0.317], [-4.615, -2.664, 0.314], [-6.153, 0.0, 0.314], [-3.077, 0.0, 0.314], [-4.615, 2.664, 0.314], [0.0, 0.0, 0.314], [-1.538, 2.664, 0.314], [-3.077, 5.329, 0.314], [-4.615, -2.664, 2.206], [-6.153, 0.0, 2.206], [-3.077, 0.0, 2.206], [-4.615, 2.664, 2.206], [0.0, 0.0, 2.206], [-1.538, 2.664, 2.206], [-3.077, 5.329, 2.206], [-1.538, 0.888, 2.831], [-3.077, 3.553, 2.831], [-6.153, -1.776, 2.831], [-1.538, 6.217, 2.831], [-3.077, -1.776, 2.831], [-4.615, 0.888, 2.831], [-6.153, 3.553, 2.831], [-1.537, 0.888, 4.72], [-3.073, 3.553, 4.722], [-6.156, -1.774, 4.722], [-1.541, 6.216, 4.722], [-3.081, -1.774, 4.719], [-4.612, 0.89, 4.72], [-6.153, 3.551, 4.721], [-6.153, -3.552, 5.345], [-1.539, 4.443, 5.357], [-4.619, -0.884, 5.347], [-6.153, 1.772, 5.346], [-1.544, -0.889, 5.346], [-3.072, 1.777, 5.349], [-4.612, 4.442, 5.34], [-1.549, -0.888, 7.236], [-4.606, 4.446, 7.224], [-6.15, 1.766, 7.234], [-6.152, -3.553, 7.235], [-3.07, 1.776, 7.244], [-4.624, -0.885, 7.24], [-1.54, 4.448, 7.258], [-1.538, 7.983, 7.844], [-3.08, 5.339, 7.88], [-4.616, 2.672, 7.846], [-3.09, -0.005, 7.868], [-4.605, -2.664, 7.847], [-1.532, 2.672, 7.873], [-6.155, -0.002, 7.902], [-1.53, 7.967, 9.72], [-4.612, 2.682, 9.724], [-3.091, 5.364, 9.8], [-3.119, -0.008, 9.781], [-4.605, -2.672, 9.731], [-1.52, 2.677, 9.786], [-6.164, -0.005, 9.836], [-6.129, -3.575, 10.338], [-3.072, 1.783, 10.353], [-1.542, -0.834, 10.419], [-4.619, 4.441, 10.417], [-6.131, 1.798, 10.421], [-1.571, 4.453, 10.48], [-4.639, -0.935, 10.464], [-1.962, 0.21, 12.564], [-2.402, 4.701, 12.701], [-5.837, -4.245, 12.562], [-3.386, 2.378, 12.613], [-4.92, -1.63, 12.733], [-5.825, 1.875, 12.766], [-4.94, 4.298, 12.776], [-1.121, 2.726, 13.618], [-1.855, 7.044, 14.089], [-4.063, 0.409, 14.084], [-6.49, -0.269, 14.491], [-2.695, -1.797, 14.398], [-5.411, -3.88, 14.8], [-3.391, 2.833, 14.864], [-1.826, 0.712, 15.305], [-5.699, 2.0, 15.462], [-2.48, 5.054, 15.792], [-4.783, -1.592, 15.792], [-1.025, 3.001, 16.34], [-3.986, 0.657, 16.677], [-1.706, 7.329, 16.662], [-4.868, 4.391, 16.466], [-6.388, -0.03, 17.159], [-3.205, 2.906, 17.61], [-5.544, -3.754, 17.613], [-2.533, -1.318, 17.118], [-1.759, 0.926, 18.188], [-4.718, -1.496, 18.408], [-2.455, 5.187, 18.384], [-5.594, 2.258, 18.174], [-0.964, 3.211, 18.994], [-3.961, 0.76, 19.398], [-1.661, 7.42, 19.352], [-4.805, 4.53, 19.044], [-2.502, -1.178, 20.03], [-5.502, -3.629, 20.212], [-3.164, 3.002, 20.209], [-6.321, 0.116, 19.927], [-1.702, 1.095, 20.805], [-4.734, -1.399, 21.19], [-2.382, 5.261, 21.044], [-5.546, 2.375, 20.773], [-4.722, 4.645, 21.681], [-1.67, 7.491, 21.926], [-3.899, 0.838, 22.042], [-0.971, 3.355, 21.869]]}, "structure_relaxed_in_r2scan": {"lattice_angstrom": [[-1.538, 7.993, 0.0], [-6.153, -5.329, 0.0], [-1.78, 2.693, 39.243]], "species": ["Cu", "Cu", "Cu", "Cu", "Cu", "Cu", "Pd", "Pd", "Cu", "Cu", "Pd", "Pd", "Pd", "Pd", "Pd", "Pd", "Si", "Si", "Si", "Si", "Si", "Si", "Si", "C", "C", "C", "C", "C", "C", "C", "Si", "Si", "Si", "Si", "Si", "Si", "Si", "C", "C", "C", "C", "C", "C", "C", "Si", "Si", "Si", "Si", "Si", "Si", "Si", "C", "C", "C", "C", "C", "C", "C", "Si", "Si", "Si", "Si", "Si", "Si", "Si", "C", "C", "C", "C", "C", "C", "C", "Si", "Si", "Si", "Si", "Si", "Si", "Si", "C", "C", "C", "C", "C", "C", "C", "Si", "Si", "Si", "Si", "Si", "Si", "Si", "C", "C", "C", "C", "C", "C", "C", "Si", "Si", "Si", "Si", "Si", "Si", "Si", "C", "C", "C", "C", "C", "C", "C", "Si", "Si", "Si", "Si", "Si", "Si", "Si", "C", "C", "C", "C", "C", "C", "C", "Si", "Si", "Si", "Si", "Si", "Si", "Si", "C", "C", "C", "C", "C", "C", "C", "Si", "Si", "Si", "Si", "Si", "Si", "Si", "Pd", "Pd", "Si", "Si", "Pd", "Pd", "Cu", "Cu", "Cu", "Cu", "Pd", "Pd", "Pd", "Pd", "Cu", "Cu", "Cu", "Cu", "Pd", "Pd", "Pd", "Pd", "Cu", "Cu", "Cu", "Cu", "Pd", "Pd", "Pd", "Pd", "Cu", "Cu", "Cu", "Cu", "Pd", "Pd", "Pd", "Pd", "Cu", "Cu", "Cu", "Cu", "Pd", "Pd", "Pd", "Pd"], "cartesian_positions_angstrom": [[-4.548, -2.445, -16.676], [-5.209, 1.665, -16.364], [-1.509, 0.299, -16.202], [-2.195, 4.085, -16.353], [-3.835, -0.286, -16.013], [-0.521, 2.411, -15.769], [-1.425, 6.466, -15.755], [-4.562, 4.002, -15.482], [-3.036, 1.925, -15.116], [-5.997, -0.502, -14.774], [-4.814, -2.598, -13.896], [-2.893, 5.47, -13.754], [-0.097, 0.242, -13.715], [-5.15, 2.077, -13.665], [-3.012, -0.195, -13.619], [-1.543, 3.078, -13.521], [-7.32, 0.921, -12.409], [-3.472, 3.597, -12.298], [-1.638, 1.085, -12.267], [-6.019, 3.711, -12.245], [-3.122, -2.098, -12.244], [-6.006, -1.468, -12.177], [-4.704, 0.472, -12.138], [-1.504, 6.229, -10.482], [-3.128, 3.55, -10.395], [-1.554, 0.914, -10.408], [-6.163, 3.559, -10.367], [-3.085, -1.801, -10.372], [-6.147, -1.781, -10.334], [-4.605, 0.859, -10.314], [-1.527, -0.888, -9.834], [-1.559, 4.444, -9.809], [-6.151, 1.774, -9.76], [-6.162, -3.554, -9.756], [-3.088, 1.787, -9.752], [-4.628, 4.433, -9.711], [-4.607, -0.909, -9.695], [-1.532, -0.89, -7.913], [-1.548, 4.447, -7.899], [-6.156, 1.774, -7.872], [-6.158, -3.556, -7.868], [-3.076, 1.777, -7.866], [-4.622, 4.436, -7.84], [-4.609, -0.902, -7.831], [-3.077, 5.333, -7.247], [-1.541, 2.669, -7.245], [-0.004, -0.004, -7.246], [-6.16, -0.003, -7.242], [-3.065, -0.003, -7.242], [-4.616, 2.658, -7.229], [-4.622, -2.675, -7.216], [-4.618, -2.67, -5.332], [-6.157, -0.001, -5.347], [-3.07, -0.002, -5.347], [-4.616, 2.659, -5.34], [-0.003, -0.002, -5.349], [-1.539, 2.668, -5.349], [-3.076, 5.331, -5.349], [-6.157, -3.555, -4.718], [-1.539, 4.442, -4.719], [-4.615, -0.889, -4.72], [-6.156, 1.774, -4.719], [-1.537, -0.89, -4.718], [-3.075, 1.775, -4.72], [-4.614, 4.438, -4.718], [-6.153, -3.553, -2.831], [-1.538, 4.441, -2.831], [-4.615, -0.888, -2.831], [-6.153, 1.776, -2.831], [-1.538, -0.888, -2.831], [-3.077, 1.776, -2.831], [-4.615, 4.441, -2.831], [-1.538, 0.888, -2.204], [-3.077, 3.553, -2.204], [-6.153, -1.776, -2.204], [-1.538, 6.217, -2.204], [-3.077, -1.776, -2.204], [-4.615, 0.888, -2.204], [-6.153, 3.553, -2.204], [-1.538, 0.888, -0.317], [-3.077, 3.553, -0.317], [-6.153, -1.776, -0.317], [-1.538, 6.217, -0.317], [-3.077, -1.776, -0.317], [-4.615, 0.888, -0.317], [-6.153, 3.553, -0.317], [-4.615, -2.664, 0.314], [-6.153, 0.0, 0.314], [-3.077, 0.0, 0.314], [-4.615, 2.664, 0.314], [0.0, 0.0, 0.314], [-1.538, 2.664, 0.314], [-3.077, 5.329, 0.314], [-4.615, -2.664, 2.206], [-6.153, 0.0, 2.206], [-3.077, 0.0, 2.206], [-4.615, 2.664, 2.206], [0.0, 0.0, 2.206], [-1.538, 2.664, 2.206], [-3.077, 5.329, 2.206], [-1.538, 0.888, 2.831], [-3.077, 3.553, 2.831], [-6.153, -1.776, 2.831], [-1.538, 6.217, 2.831], [-3.077, -1.776, 2.831], [-4.615, 0.888, 2.831], [-6.153, 3.553, 2.831], [-1.536, 0.89, 4.714], [-3.072, 3.556, 4.718], [-6.154, -1.772, 4.718], [-1.538, 6.219, 4.719], [-3.078, -1.772, 4.715], [-4.611, 0.89, 4.716], [-6.15, 3.553, 4.718], [-6.151, -3.55, 5.344], [-1.537, 4.446, 5.357], [-4.617, -0.884, 5.348], [-6.149, 1.774, 5.346], [-1.54, -0.885, 5.344], [-3.071, 1.778, 5.348], [-4.61, 4.446, 5.343], [-1.543, -0.879, 7.229], [-4.604, 4.452, 7.224], [-6.143, 1.773, 7.229], [-6.147, -3.55, 7.228], [-3.068, 1.781, 7.236], [-4.62, -0.883, 7.236], [-1.536, 4.451, 7.254], [-1.53, 7.987, 7.846], [-3.076, 5.348, 7.88], [-4.608, 2.68, 7.852], [-3.087, 0.002, 7.868], [-4.604, -2.661, 7.854], [-1.527, 2.672, 7.878], [-6.15, 0.003, 7.901], [-1.519, 7.976, 9.718], [-4.599, 2.693, 9.728], [-3.08, 5.37, 9.794], [-3.11, 0.001, 9.777], [-4.598, -2.67, 9.74], [-1.516, 2.673, 9.781], [-6.154, 0.0, 9.827], [-6.125, -3.574, 10.341], [-3.068, 1.792, 10.354], [-1.532, -0.829, 10.41], [-4.603, 4.454, 10.433], [-6.121, 1.8, 10.423], [-1.558, 4.449, 10.476], [-4.63, -0.924, 10.471], [-1.965, 0.201, 12.556], [-2.404, 4.717, 12.682], [-5.837, -4.258, 12.58], [-3.412, 2.385, 12.621], [-4.912, -1.61, 12.724], [-5.85, 1.843, 12.765], [-4.942, 4.296, 12.781], [-1.122, 2.743, 13.607], [-1.867, 7.053, 14.091], [-4.069, 0.433, 14.071], [-6.496, -0.263, 14.489], [-2.708, -1.779, 14.375], [-5.425, -3.854, 14.801], [-3.366, 2.838, 14.862], [-1.814, 0.751, 15.288], [-5.689, 2.032, 15.458], [-2.489, 5.071, 15.776], [-4.783, -1.58, 15.792], [-1.02, 3.031, 16.358], [-3.978, 0.656, 16.646], [-1.713, 7.335, 16.639], [-4.857, 4.412, 16.461], [-6.378, -0.005, 17.171], [-3.21, 2.892, 17.589], [-5.544, -3.76, 17.588], [-2.532, -1.307, 17.134], [-1.757, 0.936, 18.204], [-4.725, -1.515, 18.397], [-2.462, 5.165, 18.364], [-5.589, 2.271, 18.182], [-0.961, 3.21, 19.026], [-3.973, 0.724, 19.372], [-1.675, 7.388, 19.319], [-4.808, 4.534, 19.058], [-2.501, -1.186, 20.077], [-5.517, -3.686, 20.192], [-3.181, 2.96, 20.174], [-6.331, 0.11, 19.949], [-1.712, 1.082, 20.828], [-4.77, -1.456, 21.155], [-2.397, 5.19, 21.028], [-5.552, 2.345, 20.783], [-4.747, 4.614, 21.684], [-1.703, 7.43, 21.9], [-3.923, 0.762, 22.032], [-0.979, 3.308, 21.905]]}}], "notes_on_the_results": {"notes": ["the search could add or remove atoms at the chemical potentials given, as if from a reservoir, and the interface energy includes what that gained; had the two crystals been their only source, with pure elements left over, the same cells would give 1.59 J/m², or less if those elements reacted in turn"]}, "run_times": ["structure search with the learned potential PET-MAD (195 atoms): 866 s on 16 vCPUs (AMD EPYC).", "r²SCAN relaxation in our DFT code (195 atoms): 153 s on 16 vCPUs (AMD EPYC).", "r²SCAN single point in our DFT code (195 atoms): 1,400 s on 16 vCPUs (AMD EPYC)."]}